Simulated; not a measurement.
{"series": "Knocking the modifier's own atom off bare Ge(100), with buckled dimers (p(2×2)), along the normal (4 in the cell, or 3.1 per nm²)", "what_changes": "the modifier, and with it the site", "about": "These values are gathered from the members' own records, and the series may have further members that aren't given here. A pair of members is compared in the methods that have both. The methods disagree on it if two put it in opposite orders, each by more than any stated margin, and it's otherwise too close to tell if one is within that margin. Signs are counted likewise. A percentage is null where the mean size is within the margin. Agreement between methods doesn't show that they're right.", "quantities": [{"quantity": "the least kick that takes it off, in eV", "methods_and_checks": ["Molecular dynamics in r²SCAN in VASP, on few k-points, with each threshold found to within 3%. Where surfaces are compared, each has one site, chosen for its few bonds to the host, and beside a foreign atom if any is. It needn't be the easiest site. A group's atoms all get the same velocity, and the threshold for a recoil of just one of them could be quite different. A sample was searched again in other functionals. Three thresholds in r²SCAN were checked against electron-beam damage. A threshold's largest part is the energy to free an atom, which was checked by 24 elements' cohesive energies, without zero-point or spin–orbit terms. In r²SCAN those are a mean of 0.36 eV (6%) off, and the differences between elements 0.51 eV (25%), of which 94% have the right sign. The three thresholds meet the marks that were set beforehand, but those differences miss theirs, of 20%, so a comparison between elemental solids is rough."], "members": [{"member": "added Br: Br from atom 74, with 1 bond to Ge", "r²SCAN": 3.78}, {"member": "added Cl: Cl from atom 74, with 1 bond to Ge", "r²SCAN": 3.95}, {"member": "added F: F from atom 53, with 1 bond to Ge", "r²SCAN": 5.07}, {"member": "added O: O from atom 73, with 2 bonds to Ge", "r²SCAN": 7.76}]}, {"quantity": "the frozen removal energy, in eV", "methods_and_checks": ["In VASP, on few k-points. The energy to take the kicked atoms far away with every atom frozen, theirs and the slab's, as single points on the r²SCAN structure. The slab and the free atoms are each neutral, and each the lowest that a few starting spins led to. The other methods start from r²SCAN's electronic states, and only rVV10 has long-range dispersion. Nothing relaxes, so it's more than a desorption energy. It can't be measured."], "members": [{"member": "added Br: Br from atom 74, with 1 bond to Ge", "r²SCAN": 3.22, "r²SCAN+rVV10": 3.34, "PBEsol": 3.39, "RPBE": 2.88, "HSE06": 3.16}, {"member": "added Cl: Cl from atom 74, with 1 bond to Ge", "r²SCAN": 3.57, "r²SCAN+rVV10": 3.67, "PBEsol": 3.82, "RPBE": 3.33, "HSE06": 3.58}, {"member": "added F: F from atom 53, with 1 bond to Ge", "r²SCAN": 4.74, "r²SCAN+rVV10": 4.78, "PBEsol": 5.1, "RPBE": 4.55, "HSE06": 4.61}, {"member": "added O: O from atom 73, with 2 bonds to Ge", "r²SCAN": 6.87, "r²SCAN+rVV10": 6.91, "PBEsol": 7.24, "RPBE": 6.33, "HSE06": 6.66}], "agreement": {"margin": 0.1, "all methods": {"on_each_member's_sign": {"agree": 4, "disagree": 0}, "on_each_pair's_order": {"agree": 6, "disagree": 0}}, "r²SCAN+rVV10 against r²SCAN": {"on_each_member's_sign": {"agree": 4, "disagree": 0}, "on_each_pair's_order": {"agree": 6, "disagree": 0}, "mean_difference": 0.075, "mean_absolute_difference_as_percent_of_the_mean_size": 1.6, "mean_absolute_difference_in_changes_between_members_as_percent_of_their_mean_size": 2.5}, "PBEsol against r²SCAN": {"on_each_member's_sign": {"agree": 4, "disagree": 0}, "on_each_pair's_order": {"agree": 6, "disagree": 0}, "mean_difference": 0.287, "mean_absolute_difference_as_percent_of_the_mean_size": 6.2, "mean_absolute_difference_in_changes_between_members_as_percent_of_their_mean_size": 5.9}, "RPBE against r²SCAN": {"on_each_member's_sign": {"agree": 4, "disagree": 0}, "on_each_pair's_order": {"agree": 6, "disagree": 0}, "mean_difference": -0.328, "mean_absolute_difference_as_percent_of_the_mean_size": 7.1, "mean_absolute_difference_in_changes_between_members_as_percent_of_their_mean_size": 9.5}, "HSE06 against r²SCAN": {"on_each_member's_sign": {"agree": 4, "disagree": 0}, "on_each_pair's_order": {"agree": 6, "disagree": 0}, "mean_difference": -0.0975, "mean_absolute_difference_as_percent_of_the_mean_size": 2.2, "mean_absolute_difference_in_changes_between_members_as_percent_of_their_mean_size": 6.0}}}]}